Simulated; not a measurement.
{"formula": "LiGeNbO5", "space_group": "Pnma", "property": "elastic stiffness", "method": {"name": "r²SCAN, from the stresses under strains of about 1% with the atoms relaxed, at 0 K", "program": "dft", "known_error": "In our tests of r²SCAN on semiconductors and insulators without moments, the bulk modulus was typically 6% from the measured one (167 crystals), and the shear modulus 4%, mostly too high (57)."}, "notes": ["The constants are the independent ones, in Voigt's notation, with x along a and y in the plane of a and b.", "The first three moduli are a polycrystal's, as Hill's means of Reuss's and Voigt's bounds, and they give the sound speeds and the Debye temperature. The hydrostatic bulk modulus is a single crystal's, in the limit of zero pressure. The minimum conductivity is Cahill's estimate of what vibrations alone would carry in the same solid fully disordered, at high temperature, and isn't the crystal's.", "An elastically stable crystal can still have unstable vibrations.", "The remaining notes are on the crystal's structure and ground state.", "In a wide-gap oxide of Ti, V, Nb, Ta, Mo or W, the gap in r²SCAN is typically 0 to 15% below the measured edge of absorption, by our tests."], "structure": {"cell": {"a": 7.77, "b": 6.713, "c": 7.519}, "sites": [["Li", "4a", 0, 0, 0], ["Ge", "4c", 0.1304, 0.25, 0.3671], ["Nb", "4c", 0.3381, 0.25, 0.7729], ["O", "4c", 0.1148, 0.25, 0.8369], ["O", "4c", 0.3152, 0.25, 0.4997], ["O", "4c", 0.444, 0.25, 0.0008], ["O", "8d", 0.1245, 0.0399, 0.232]], "relaxed_in": "r²SCAN", "starting_structure": "a measured one from the Crystallography Open Database"}, "values": {"bulk_modulus_GPa": 105, "shear_modulus_GPa": 50.6, "young_modulus_GPa": 131, "poisson_ratio": 0.29, "elastically_stable": true, "elastic_constants_GPa": {"C11": 159, "C12": 67.0, "C13": 63.9, "C22": 249, "C23": 82.8, "C33": 140, "C44": 58.6, "C55": 60.3, "C66": 33.7}, "density_g_per_cm3": 4.28, "hydrostatic_bulk_modulus_GPa": 102, "bulk_modulus_bounds_GPa": [102, 108], "shear_modulus_bounds_GPa": [48.5, 52.8], "universal_anisotropy_index": 0.51, "bulk_over_shear_modulus": 2.07, "young_moduli_along_x_y_z_GPa": [126, 194, 99.7], "linear_compressibilities_along_x_y_z_per_TPa": [3.85, 1.47, 4.53], "longitudinal_sound_speed_km_per_s": 6.35, "transverse_sound_speed_km_per_s": 3.44, "mean_sound_speed_km_per_s": 3.84, "debye_temperature_K": 496, "minimum_lattice_thermal_conductivity_W_per_m_K": 1.4}, "ground_state": {"method": "r²SCAN", "program": "dft", "energy_above_hull_meV_per_atom": 5, "magnetic_order": "none"}, "run_times": {"this_property": ["r²SCAN relaxation in a fixed cell for the elastic constants, 7 runs (32 atoms, 54 k-points): from 13 s (3 steps) to 30 s (6 steps) on 16 vCPUs (AMD EPYC), summing to 2.8 min."]}}